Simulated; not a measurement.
{"formula": "Sc2MgPd4Ga", "space_group": "R-3m", "property": "orbital make-up of the electronic states", "method": {"name": "r²SCAN, with Löwdin's projections of the states", "program": "our DFT code", "known_error": "In our tests on 61 crystals, our DFT code and VASP agreed within 0.05 eV on a centre and 1 point on a share nine times in ten, but another choice of orbitals often changes a share by 10 to 60% of itself, and typically moves a centre by 0.1 eV, or by 0.3 for an early metal's d and 0.7 for a metal's p."}, "notes": ["Our DFT code projects the states on free atoms' orbitals, made orthogonal by Löwdin's method, and our own script averages over energy, so counts and shares are approximate.", "A shell's centre is the mean energy of the middle 80% of its filled states, over all its element's atoms, and its marks are the means around their 10% and 90% points. Its count includes its share of the bonds, so a formally empty shell has one too.", "Energies are from the Fermi level, and states are counted down to −12 eV, or −17 for Sc 3d, Ga 4s and Ga 4p. A shell may have gaps between its marks, so its centre is a mean and needn't be a level. Weight in a distant band can pull a mark far out, and the centre too.", "Densities of states are of both spins, and are converged to about 5%, except beside narrow peaks and in dips. Those at the Fermi level are averaged over about 0.1 eV, so beside a steep edge they take in its tail.", "The rest of the states lies in shells that aren't named, such as most elements' outer s, or in no orbital, as between the atoms. Most metals' empty p shells aren't projected on, so their neighbours' counts and shares take in part of that weight.", "The d shell of Sc is wide enough to take in part of the neighbours' states, so its weight in the filled states and at the Fermi level can be too high."], "structure": {"cell": {"a": 4.522, "c": 22.156}, "sites": [["Sc", "6c", 0, 0, 0.2483], ["Mg", "3a", 0, 0, 0], ["Pd", "6c", 0, 0, 0.1261], ["Pd", "6c", 0, 0, 0.3765], ["Ga", "3b", 0, 0, 0.5]], "relaxed_in": "r²SCAN", "starting_structure": "a calculated one from the Alexandria database"}, "values": {"filled_shells": {"Sc 3d": {"electrons_per_atom": 1.7, "centre_eV": -2.67, "lower_mark_eV": -5.0, "upper_mark_eV": -0.3}, "Pd 4d": {"electrons_per_atom": 9.4, "centre_eV": -3.52, "lower_mark_eV": -4.7, "upper_mark_eV": -2.3}, "Ga 4s": {"electrons_per_atom": 1.2, "centre_eV": -6.78, "lower_mark_eV": -8.4, "upper_mark_eV": -1.7}, "Ga 4p": {"electrons_per_atom": 2.6, "centre_eV": -2.97, "lower_mark_eV": -5.3, "upper_mark_eV": -0.3}}, "states_at_the_fermi_level_per_eV_per_atom": 0.51, "mean_states_per_eV_per_atom_in_ranges_from_the_fermi_level": {"−1.5 to 0 eV": 0.4, "−0.3 to 0 eV": 0.53, "0 to 0.3 eV": 0.48, "0 to 1.5 eV": 0.49}, "shares_at_the_fermi_level_percent": {"Sc 3d": 35, "Pd 4d": 21, "Ga 4p": 17, "Ga 4s": 1, "the rest": 25}, "states_at_the_fermi_level_per_eV_per_atom_of_its_element": {"Sc 3d": 0.72, "Pd 4d": 0.22, "Ga 4s": 0.053, "Ga 4p": 0.68}}, "ground_state": {"method": "r²SCAN", "program": "our DFT code", "energy_above_hull_meV_per_atom": 11, "magnetic_order": "none"}, "notes_on_the_results": {"notes": ["Within 1.5 eV of the Fermi level the density of states, per eV and atom and averaged over about 0.1 eV, is highest (0.69) at −0.60 eV. It stays above half of that from −0.78 to +1.43 eV. Within 1.5 eV of the Fermi level it is lowest (0.19) at −0.90 eV."]}, "run_times": {"this_property": ["Our DFT code, r²SCAN single point with density of states (8 atoms, 9×9×9 k-mesh, 17×17×17 k-mesh for the density of states): 30 s on 16 vCPUs (AMD EPYC)."]}}